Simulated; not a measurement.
{"formula": "SrZr(AsO4)2", "space_group": "P-3m1", "property": "elastic stiffness", "method": {"name": "r²SCAN, from the stresses under strains of about 1% with the atoms relaxed, at 0 K", "program": "dft", "known_error": "In our tests of r²SCAN on semiconductors and insulators without moments, the bulk modulus was typically 6% from the measured one (167 crystals), and the shear modulus 4%, mostly too high (57)."}, "notes": ["The constants are the independent ones, in Voigt's notation, with x along a and y in the plane of a and b.", "The first three moduli are a polycrystal's, as Hill's means of Reuss's and Voigt's bounds, and they give the sound speeds and the Debye temperature. The hydrostatic bulk modulus is a single crystal's, in the limit of zero pressure. The minimum conductivity is Cahill's estimate of what vibrations alone would carry in the same solid fully disordered, at high temperature, and isn't the crystal's.", "An elastically stable crystal can still have unstable vibrations.", "The remaining notes are on the crystal's structure and ground state.", "The gap in r²SCAN is typically 20 to 30% too narrow, by our tests."], "values": {"bulk_modulus_GPa": 74.4, "shear_modulus_GPa": 38.1, "young_modulus_GPa": 97.6, "poisson_ratio": 0.28, "elastically_stable": true, "elastic_constants_GPa": {"C11": 158, "C12": 81.2, "C13": 31.1, "C33": 102, "C44": 39.4, "C14": 16.2}, "density_g_per_cm3": 4.15, "hydrostatic_bulk_modulus_GPa": 70.4, "bulk_modulus_bounds_GPa": [70.4, 78.3], "shear_modulus_bounds_GPa": [34.4, 41.7], "universal_anisotropy_index": 1.2, "bulk_over_shear_modulus": 1.95, "young_moduli_along_x_y_z_GPa": [98.5, 98.5, 93.8], "linear_compressibilities_along_x_y_z_per_TPa": [3.16, 3.16, 7.89], "longitudinal_sound_speed_km_per_s": 5.49, "transverse_sound_speed_km_per_s": 3.03, "mean_sound_speed_km_per_s": 3.37, "debye_temperature_K": 405, "minimum_lattice_thermal_conductivity_W_per_m_K": 1.0}, "structure": {"cell": {"a": 5.471, "c": 7.047}, "sites": [["Sr", "1a", 0, 0, 0], ["Zr", "1b", 0, 0, 0.5], ["As", "2d", "1/3", "2/3", 0.225], ["O", "2d", "1/3", "2/3", 0.9912], ["O", "6i", 0.1668, 0.8332, 0.3112]], "relaxed_in": "r²SCAN", "starting_structure": "a calculated one from the Alexandria database"}, "ground_state": {"method": "r²SCAN", "program": "dft", "energy_above_hull_meV_per_atom": 46, "magnetic_order": "none"}, "notes_on_the_results": {"notes": ["The remaining notes are on the crystal's structure and ground state.", "The crystal's relaxation began in space group P-3 with 12 atoms in the primitive cell, and ended within 0.03 Å of the higher symmetry of space group P-3m1."]}, "run_times": {"this_property": ["r²SCAN relaxation in a fixed cell for the elastic constants, 5 runs (12 atoms, 108 k-points): from 6 s (1 step) to 26 s (6 steps) on 16 vCPUs (Intel Xeon), summing to 95 s."]}}